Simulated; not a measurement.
{"formula": "MgTi3Ni4", "space_group": "R-3m", "property": "Bader charges", "method": {"name": "r²SCAN, with Bader's analysis of the density", "program": "our DFT code", "known_error": "In our tests on over 100 crystals, our DFT code's and VASP's mean charges of an element differed by 0.01 e in the median, and by about 0.3 e at most, in perchlorates, where our DFT code's match a calculation with all the electrons."}, "notes": ["Sites are numbered by element in the order of the structure's list, and are given only where an element's atoms differ by 0.05 e or more.", "A Bader charge is not an oxidation state: in a salt it's usually smaller, and in an alloy it also counts how the atoms share the space.", "Our own script averages the atoms' charges, and gives any maximum of the density on a bond between two like atoms of a non-metal or metalloid to those atoms.", "Electrons between the atoms, as in an electride, count as an atom's unless the density has a maximum there."], "caution": "The crystal's structure or ground state is in some doubt; see the notes after the results.", "structure": {"cell": {"a": 4.229, "c": 20.882}, "sites": [["Mg", "3a", 0, 0, 0], ["Ti", "3b", 0, 0, 0.5], ["Ti", "6c", 0, 0, 0.2535], ["Ni", "6c", 0, 0, 0.1334], ["Ni", "6c", 0, 0, 0.3835]], "relaxed_in": "r²SCAN", "starting_structure": "a calculated one from the Alexandria database"}, "values": {"mean_charges_e": {"Mg": 1.56, "Ti": 1.35, "Ni": -1.4}, "charges_of_unlike_sites_e": {"Ti1": 1.4, "Ti2": 1.33, "Ni1": -1.2, "Ni2": -1.61}, "mean_basin_volumes_Å3": {"Mg": 5.3, "Ti": 10.1, "Ni": 18.0}}, "ground_state": {"method": "r²SCAN", "program": "our DFT code", "energy_above_hull_meV_per_atom": 45, "magnetic_order": "antiferromagnetic", "kind_of_order_is_decided_in_this_method": false}, "notes_on_the_results": {"notes": ["The remaining notes are on the crystal's structure and ground state.", "The magnetic order is undecided, since the lowest states are too close to rank with confidence. Only some starts reach its moments, and DFT often gives such a metal moments that the real one lacks, so this one's may not be real."]}, "run_times": {"this_property": ["Our DFT code, r²SCAN single point with Bader charges (8 atoms, 864 k-points, spin-polarised): 3.2 min on 4 vCPUs (AMD EPYC)."]}}